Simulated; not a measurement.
{"formula": "HfPt3", "space_group": "P6_3/mmc", "property": "electric field gradients and quadrupole couplings", "method": {"name": "r²SCAN", "program": "dft", "known_error": "In our tests on 74 crystals, 83 quadrupole couplings of various elements lay typically 10% from the measured ones, and within 25% four times in five, though small ones can be far off."}, "notes": ["Spin–orbit coupling is left out, which can move the gradients at and beside Hf and Pt. In our tests it moved some heavy elements' by next to nothing, and Bi's in Bi₂Se₃ by over half."], "caution": "Some of these results are doubtful; see the notes after them.", "structure": {"cell": {"a": 5.667, "c": 9.258}, "sites": [["Hf", "2a", 0, 0, 0], ["Hf", "2c", "1/3", "2/3", 0.25], ["Pt", "6g", 0.5, 0, 0], ["Pt", "6h", 0.8304, 0.6608, 0.25]], "relaxed_in": "r²SCAN", "starting_structure": "a measured one from the Crystallography Open Database"}, "values": {"sites": null}, "ground_state": {"method": "r²SCAN", "program": "dft", "energy_above_hull_meV_per_atom": 0, "magnetic_order": "none"}, "notes_on_the_results": {"notes": ["The gradients are for atoms at rest. Vzz is the tensor's principal value of largest size, in 10²¹ V/m², and η its asymmetry. C_Q is the size of eQVzz/h, for ¹⁷⁷Hf, which has spin 7/2 and Q = +3370 mb (Stone, IAEA, INDC(NDS)-0833, 2021). A site's number counts its element's sites in the structure's order. None is given as a value, since a gradient at Hf didn't settle.", "At Hf1, Vzz = −5.21 along c and η = 0, so ¹⁷⁷Hf has C_Q = 424 MHz and its highest NQR line at 90.9 MHz.", "The gradient at Hf2 didn't settle, since its Vzz of about −0.03 changes by 0.13 on a coarser mesh of k-points.", "Vzz at other sites: Pt1 −12.4, Pt2 +9.15. Vzz at Pt is unsure, since this run lacks the harder PAW data that we use for that element.", "At another element's site that isn't called unsure, a coarser mesh of k-points may change the gradient by up to a quarter, or by 0.04 × 10²¹ V/m² where it is small."]}, "run_times": {"this_property": ["r²SCAN single point with electric field gradients (16 atoms, 847 k-points): 18 s on 16 vCPUs (AMD EPYC).", "r²SCAN single point with electric field gradients (16 atoms, 486 k-points): 55 s on 4 vCPUs (AMD EPYC).", "Together these used 8.5 vCPU-minutes."]}}